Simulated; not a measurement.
{"formula": "KUOS2", "space_group": "P2_1/m", "property": "band gap", "method": {"name": "HSE06, without phonons or spin–orbit coupling", "program": "dft", "known_error": "We have no test on such magnets, and in our tests on four magnetic dioxides of actinides HSE06 missed the measured gap by 0.3 eV on average."}, "notes": ["Whether the gap is direct is judged in the zone of the magnetic cell, which is twice as large as the crystal's primitive cell and folds its bands.", "Spin–orbit coupling, which is left out, splits a partly filled f shell, and may change this gap markedly.", "The remaining notes are on the crystal's structure and ground state.", "A partly filled 5f shell has several states in r²SCAN, and a calculation can end in one that is up to 0.1 eV per atom above the lowest, with another gap and another ranking of the magnetic orders.", "The ground state's moments on uranium are the spins alone, without the orbital moments that spin–orbit coupling brings. The real moments on uranium, and their order, may be quite different, or they may vanish.", "r²SCAN puts the filled 5f levels of uranium too high and the empty ones too low, so the real gap may be much wider than r²SCAN's.", "r²SCAN+rVV10 can choose the wrong magnetic order, or give one to a crystal that really has none."], "values": {"band_gap_eV": 3.0, "gap_type": "indirect", "least_direct_gap_eV": 3.08, "band_gap_with_spin_orbit_eV": null, "sizes_of_the_largest_moments_within_atomic_spheres_μB": {"U": 0.8}}, "structure": {"cell": {"a": 7.336, "b": 4.072, "c": 8.614, "beta": 105.27}, "sites": [["K", "2e", 0.1964, 0.25, 0.3153], ["U", "2e", 0.3069, 0.25, 0.8197], ["O", "2e", 0.0469, 0.25, 0.7576], ["S", "2e", 0.6589, 0.25, 0.3697], ["S", "2e", 0.6856, 0.25, 0.9592]], "relaxed_in": "r²SCAN+rVV10", "starting_structure": "a calculated one from the Alexandria database"}, "ground_state": {"method": "r²SCAN+rVV10", "program": "dft", "energy_above_hull_meV_per_atom": 60, "band_gap_eV": 1.01, "band_gap_with_spin_orbit_eV": 0.78, "magnetic_order": "antiferromagnetic"}, "notes_on_the_results": {"notes": ["HSE06 with spin–orbit coupling isn't set up here for magnets. The change that the coupling makes in r²SCAN+rVV10 would leave a gap of 2.77 eV, but what it does to this partly filled shell there needn't hold in HSE06."]}, "run_times": {"this_property": ["HSE06 single point with band energies, 2 runs (20 atoms, 20 k-points, bands at 7 k-points, spin-polarised): 6.6 to 8.9 min each on 32 vCPUs.", "PBEsol+U single point, 2 runs (20 atoms, 6 k-points, spin-polarised): 20 s to 3.0 min each on 4 vCPUs (Intel Xeon).", "PBEsol+U search for the lowest filling of the orbitals (20 atoms, 6 k-points, spin-polarised, light settings): 3.7 min on 4 vCPUs (AMD EPYC).", "Together these used 8.8 vCPU-hours."]}}